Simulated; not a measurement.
{"molecule": "MoCl5(hmds)", "what": "The cross section and rate for the ionisation of (bis(trimethylsilyl)amido)pentachloromolybdenum by electrons, with its polarisability, in the gas", "formula": "C6H18Cl5MoNSi2", "ligands": {"hmds": "bis(trimethylsilyl)amido"}, "about": "Each species is calculated as one molecule in vacuum, in its lowest form found. Molecules are chosen to fill series, and some have never been made.", "series": ["The ions of MoCl5X, in the gas"], "method": {"structure": "The lowest form found of the neutral, a singlet, from starts that the learned potential OrbMol-v2 proposed. It was relaxed in ωB97X-D3(BJ), in PySCF.", "cross_section": "The binary-encounter-Bethe (BEB) model of Kim and Rudd (Phys. Rev. A 50, 3954), a formula with no fitted constant, on the binding and kinetic energies of Hartree–Fock orbitals from PySCF 2.15.1. Those are in def2-TZVP. The level with the largest share (88%) of the orbital that ωB97X-D3(BJ)'s ion lacks is moved to ωB97M-V's vertical ionisation energy, as is any that lies above that, and the others keep Hartree–Fock's energies, which are often too deep. The rates depend strongly on those levels, so they're rougher than the peak. It's the total over all the ions that a collision gives, but leaves out excitation followed by autoionisation. Orbitals of like energies are listed together. Atoms beyond Ne have that basis uncontracted, and SBKJC core potentials, after Huo and Kim (Chem. Phys. Lett. 319, 576). Ionisation from those cores is left out.", "on_G₀W₀'s_levels": "The same sum, on ωB97X-D3(BJ)'s orbitals in that basis, with their binding energies from PySCF's G₀W₀ (density-fitted, by analytic continuation), and with no level moved. Each estimates a band of the photoelectron spectrum, without spin–orbit coupling, though beyond about 20 eV a real band often breaks up into satellites. Levels that DFT puts deeper than 40 eV only keep DFT's energies, and are marked so. A level's make-up is Löwdin's, in the free atoms' orbitals.", "dipole_and_polarisability": "ωB97M-V without its VV10 term, in PySCF, with all electrons in x2c-TZVPPall and diffuse functions. The polarisability is the electronic part alone, from the dipole in small static fields."}, "checks_against_measurements": ["On 1 measured peak cross section of a transition metal's compound, BEB on Hartree–Fock's levels is off by 0.30 Å² (2.0%), but that is too few to judge. BEB on G₀W₀'s levels is off by 9.7%.", "The rates, and the cross sections away from the peak, aren't checked.", "On 23 measured first photoelectron bands of transition metals' compounds (mostly closed shells), G₀W₀ is off by a mean of 0.25 eV (2.6%) and at most 0.7 eV, which passes the limit of 5% that was set beforehand. Their deeper levels aren't checked.", "On 16 measured polarisabilities (of hydrides, halides, three metallocenes and OsO4), ωB97M-V is off by a mean of 0.31 Å³ (3.6%), which passes the limit of 6% that was set beforehand, as do its trends. It had no case like this one, so this counts as unchecked."], "doubts": ["Some of these results are doubtful; see the notes after them."], "vertical_ionisation_energy_eV": {"ωB97M-V": 9.65, "PBE0-D3(BJ)": 9.17, "r²SCAN-D4": 8.82, "B2GP-PLYP-D3(BJ)": 9.42}, "Hartree–Fock_orbitals_[binding_eV,kinetic_eV,electrons]": [[10.9, 30.4, 4, "moved to the ionisation energy"], [11.4, 27.5, 4], [11.7, 27.0, 2], [12.2, 27.0, 6], [12.4, 28.3, 4], [12.7, 27.3, 4], [12.9, 26.6, 2], [13.8, 25.5, 4], [13.9, 28.1, 2], [14.8, 27.3, 8], [15.2, 26.8, 8], [15.6, 24.8, 4], [15.7, 28.9, 4], [16.0, 23.7, 4], [16.6, 24.3, 6], [17.1, 23.1, 2], [18.6, 33.3, 2], [19.2, 26.3, 2], [25.7, 33.4, 6], [26.0, 32.4, 2], [27.0, 29.7, 4], [28.8, 15.9, 6], [29.5, 17.0, 4], [31.3, 45.3, 2], [56.3, 50.9, 6], [88.1, 33.5, 2], [305.4, 435.8, 12], [425.4, 602.0, 2]], "BEB_cross_section_Å²": {"10 eV": 0.101, "12 eV": 0.866, "15 eV": 4.63, "20 eV": 14.8, "30 eV": 29.2, "50 eV": 41.1, "70 eV": 43.5, "100 eV": 42.1, "200 eV": 33.0, "500 eV": 19.2, "1000 eV": 11.5}, "its_peak": {"eV": 73, "Å²": 43.5}, "BEB_rate_coefficient_for_Maxwellian_electrons_m³_per_s": {"kT = 2 eV": {"value": 7.4e-16, "with_the_methods'_highest_and_lowest_ionisation_energies": [7.4e-16, 9.7e-16]}, "kT = 3 eV": {"value": 7e-15, "with_the_methods'_highest_and_lowest_ionisation_energies": [7e-15, 8e-15]}, "kT = 5 eV": {"value": 5.1e-14, "with_the_methods'_highest_and_lowest_ionisation_energies": [5.1e-14, 5.5e-14]}, "kT = 10 eV": {"value": 2.9e-13, "with_the_methods'_highest_and_lowest_ionisation_energies": [2.9e-13, 3e-13]}}, "on_G₀W₀'s_levels": {"G₀W₀_levels_[binding_eV,kinetic_eV,electrons,make-up]": [[9.8, 27.6, 2, "99% Cl 3p"], [9.8, 31.7, 2, "80% Cl 3p"], [10.2, 26.7, 2, "96% Cl 3p"], [10.3, 31.1, 2, "70% Cl 3p"], [10.5, 27.3, 2, "91% Cl 3p"], [10.9, 26.3, 6, "85% Cl 3p"], [11.3, 30.8, 4, "46% C 2p, 22% Cl 3p"], [11.5, 26.7, 2, "60% Cl 3p, 23% C 2p"], [11.7, 28.2, 4, "53% C 2p, 20% Cl 3p"], [12.4, 25.9, 4, "66% Cl 3p"], [12.5, 29.1, 2, "44% Cl 3p, 22% C 2p"], [13.6, 28.2, 8, "41% C 2p, 26% H 1s"], [13.8, 29.0, 6, "46% Cl 3p"], [13.9, 27.8, 6, "48% C 2p, 30% H 1s"], [14.2, 25.7, 2, "44% C 2p, 25% H 1s"], [14.6, 24.5, 4, "49% C 2p, 28% H 1s"], [15.0, 25.0, 6, "47% C 2p, 25% H 1s"], [15.3, 23.5, 2, "52% C 2p, 24% H 1s"], [15.7, 23.2, 2, "55% C 2p, 27% H 1s"], [16.3, 33.0, 2, "30% N 2p, 25% C 2p"], [16.9, 26.2, 2, "35% N 2p, 24% C 2p"], [22.5, 34.2, 6, "52% C 2s, 36% H 1s"], [22.8, 33.1, 2, "51% C 2s, 36% H 1s"], [23.5, 30.5, 4, "46% C 2s, 30% H 1s"], [23.9, 16.1, 6, "92% Cl 3s"], [24.2, 16.7, 2, "89% Cl 3s"], [24.6, 19.0, 2, "72% Cl 3s"], [25.7, 42.1, 2, "50% N 2s"], [49.5, 50.6, 6, "97% Mo 4p", "DFT's"], [76.9, 33.5, 2, "96% Mo 4s", "DFT's"], [279.5, 435.4, 12, "99% C 1s", "DFT's"], [393.8, 601.4, 2, "100% N 1s", "DFT's"]], "BEB_cross_section_Å²": {"10 eV": 0.0624, "12 eV": 1.95, "15 eV": 8.07, "20 eV": 20.6, "30 eV": 37.2, "50 eV": 49.5, "70 eV": 51.4, "100 eV": 49.1, "200 eV": 37.8, "500 eV": 21.7, "1000 eV": 13.0}, "its_peak": {"eV": 68, "Å²": 51.4}, "BEB_rate_coefficient_for_Maxwellian_electrons_m³_per_s": {"kT = 2 eV": 1.2e-15, "kT = 3 eV": 1.1e-14, "kT = 5 eV": 7.2e-14, "kT = 10 eV": 3.7e-13}, "agreement": "Its first level, at 9.76 eV, is 1% above ωB97M-V's vertical ionisation energy without its spin–orbit shift. Its peak is 18% above that on Hartree–Fock's levels, and its rate at kT = 3 eV is 55% above theirs."}, "in_ωB97M-V": {"dipole_moment_D": 7.14, "mean_polarisability_Å³": 37.9}, "atoms_in_ωB97X-D3(BJ)_Å": "Mo 0.000 0.000 0.000; Cl 0.074 -1.706 1.510; Cl -2.264 0.246 -0.437; Cl -0.239 -1.352 -1.848; Cl 2.274 -0.623 -0.231; Cl -0.632 1.176 1.961; C 1.239 4.212 0.783; Si 2.019 2.594 0.278; C 3.386 2.705 -0.990; C 2.718 1.847 1.833; N 0.629 1.631 -0.545; Si -0.255 2.645 -1.875; C -1.618 3.535 -0.970; C -0.837 1.574 -3.272; C 0.950 3.824 -2.672; H 0.778 4.801 -0.017; H 2.030 4.829 1.242; H 0.479 4.016 1.554; H 3.482 3.704 -1.437; H 3.246 1.969 -1.794; H 4.334 2.459 -0.488; H 3.450 1.060 1.620; H 3.241 2.676 2.343; H 1.961 1.455 2.523; H -1.714 3.177 0.065; H -1.431 4.620 -0.950; H -2.580 3.358 -1.474; H -1.204 2.264 -4.051; H -1.648 0.888 -3.005; H -0.010 0.991 -3.702; H 0.334 4.381 -3.400; H 1.725 3.293 -3.241; H 1.426 4.559 -2.015", "notes_on_the_results": {"doubts": ["In PBE0-D3(BJ), MoCl5(hmds)⁺ at the neutral's structure slid away from the electronic state that it started in."]}, "run_times": ["ωB97X-D3(BJ) relaxations of a neutral species, with its vibrations, and its single points in four functionals and with spin–orbit coupling, and its ions at that structure, its Hartree–Fock orbitals and its dipole in small fields, in PySCF (33 atoms): 8,771 s on 32 vCPUs (Intel Xeon).", "ωB97X-D3(BJ) single points of a neutral and its cation, with the neutral's Hartree–Fock orbitals and G0W0 levels, in PySCF (33 atoms): 1,201 s on 32 vCPUs (Intel Xeon)."]}